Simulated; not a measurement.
{"formula": "Cs2TlAl3F12", "space_group": "R-3m", "property": "effective masses", "method": {"name": "r²SCAN without spin–orbit coupling or phonons, as the bare bands' conductivity masses, averaged over each edge's carriers at 300 K", "program": "The DFT code and BoltzTraP2 26.3.1"}, "notes": ["A carrier's mass is the harmonic mean over directions.", "The distance to the next band is the least at one k-point, among the states within 0.1 eV of the edge.", "Spin–orbit coupling on its heavy atoms can change the masses markedly.", "Coordinates of k are in the reciprocal axes of the conventional cell.", "The remaining notes are on the crystal's structure and ground state.", "Without spin–orbit coupling, the gap in r²SCAN of a halide of Tl or Pb is typically about 10% too narrow.", "With spin–orbit coupling a gap in r²SCAN is usually too narrow, so it needn't be nearer the real one than the gap without."], "caution": "Some of these results are doubtful; see the notes after them.", "values": {"electron_mass_mₑ": 1.9, "electron_masses_by_direction_mₑ": {"in the ab plane": 1.7, "along c": 2.6}, "electron_density_of_states_mass_mₑ": 6.1, "effective_density_of_conduction_states_at_300_K_per_cm3": 3.7e+20, "conduction_bottom_at": "near k = (0.38, 0, 0.6)", "distance_to_the_next_conduction_band_eV": 0.14, "hole_mass_mₑ": 13, "hole_masses_by_direction_mₑ": {"in the ab plane": 10, "along c": 25}, "hole_density_of_states_mass_mₑ": 20, "effective_density_of_valence_states_at_300_K_per_cm3": 2.3e+21, "valence_top_at": "near k = (0.28, 0.39, 0.56)", "distance_to_the_next_valence_band_eV": 1.74}, "structure": {"cell": {"a": 7.063, "c": 19.203}, "sites": [["Cs", "6c", 0, 0, 0.3826], ["Tl", "3a", 0, 0, 0], ["Al", "9d", 0.5, 0, 0.5], ["F", "18h", 0.1247, 0.8753, 0.1568], ["F", "18h", 0.1471, 0.8529, 0.7428]], "relaxed_in": "r²SCAN", "starting_structure": "a calculated one from the Alexandria database"}, "ground_state": {"method": "r²SCAN", "program": "dft", "energy_above_hull_meV_per_atom": 0, "magnetic_order": "none"}, "notes_on_the_results": {"notes": ["The conduction band comes within 0.02 eV of its bottom at the zone-boundary point k = (0.5, 0, 0.5) too.", "HSE06 puts the conduction bottom at zone-boundary point k = (0.5, 0, 0.5), so the electrons' masses may differ from these.", "HSE06 puts the valence top near k = (0.2, 0.4, 1), so the holes' masses may differ from these."], "on_the_method": {"known_error": "We have no test on bands as narrow as its holes', whose masses depend strongly on the functional, and whose real carriers often hop as small polarons."}}, "run_times": {"this_property": ["r²SCAN single point with band energies, 2 runs (18 atoms, 50 k-points): 5 s (bands at 2 k-points) and 8 s (bands at 32 k-points) on 4 vCPUs (AMD EPYC).", "r²SCAN single point with band energies, 4 runs (18 atoms, 50 k-points): from 7 s (bands at 197 k-points) to 15 s (bands at 320 k-points) on 16 vCPUs, summing to 47 s.", "BoltzTraP2, band interpolation and Boltzmann transport (18 atoms, 4 bands, 449 irreducible k-points): 4 s on 4 vCPUs (Intel Xeon).", "Together these used 14 vCPU-minutes."]}}